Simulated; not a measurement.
{"formula": "C15H9F3O2", "space_group": "P2_1", "property": "relaxed structure and formation energy", "method": {"name": "r²SCAN+rVV10", "program": "dft", "known_error": "On molecular and organic crystals with hydrogen in our tests, none with a Hubbard U, it put 14 formation energies 0.1 eV per atom below their measured enthalpies, and made volumes 5% too small, on average. Its competing phases and elements may have used any of our builds. Put on one zero, their energies agreed within 0.13 meV per atom in nine of ten, but about one magnetic run in fifty ended in another state."}, "notes": ["The hull is built from a list of measured and predicted phases of these elements, in the same method. Most of those were relaxed by a learned potential and then loosely by DFT, which in a few left the potential's cell as it was.", "The formation energy leaves out zero-point energy, which matters with so much hydrogen.", "The cohesive energy is relative to free atoms, and not to free molecules.", "An organic compound can lie far above the hull and still keep, since its bonds change only over high barriers.", "The groups are judged by their atoms' distances, and leave out bonds to metals.", "A label such as C1 counts that element's sites, in the structure's order.", "The formation energy is relative to graphite, H₂ molecules, O₂ molecules and F₂ molecules.", "Our list of phases has no other structure of this formula, so none was compared.", "In a crystal of molecules, the gap in r²SCAN+rVV10 was typically 35 to 45% narrower than by G₀W₀ in our tests."], "structure": {"cell": {"a": 4.192, "b": 11.38, "c": 12.342, "beta": 93.86}, "sites": [["C", "2a", 0.0229, 0, 0.3449], ["C", "2a", 0.0172, 0.2385, 0.3993], ["C", "2a", 0.1607, 0.5809, 0.715], ["C", "2a", 0.1691, 0.6996, 0.6901], ["C", "2a", 0.1912, 0.104, 0.9997], ["C", "2a", 0.2075, 0.0402, 0.4348], ["C", "2a", 0.2068, 0.1594, 0.4626], ["C", "2a", 0.2548, 0.0546, 0.9011], ["C", "2a", 0.2563, 0.2226, 0.0152], ["C", "2a", 0.3853, 0.1222, 0.8201], ["C", "2a", 0.3806, 0.2927, 0.9366], ["C", "2a", 0.3874, 0.6237, 0.3716], ["C", "2a", 0.4085, 0.2073, 0.5537], ["C", "2a", 0.4189, 0.065, 0.7142], ["C", "2a", 0.4474, 0.2417, 0.8386], ["H", "2a", -0.0208, 0.408, 0.6773], ["H", "2a", 0.0174, 0.3306, 0.421], ["H", "2a", 0.0909, 0.0536, 0.0636], ["H", "2a", 0.2001, 0.963, 0.8843], ["H", "2a", 0.2821, 0.5536, 0.418], ["H", "2a", 0.3181, 0.7594, 0.7393], ["H", "2a", 0.3526, 0.9773, 0.4816], ["H", "2a", 0.4206, 0.3854, 0.9521], ["H", "2a", 0.4618, 0.7962, 0.2242], ["O", "2a", 0.2896, 0.9718, 0.6899], ["O", "2a", 0.4288, 0.3119, 0.5733], ["F", "2a", 0.1386, 0.6899, 0.3239], ["F", "2a", 0.1925, 0.2722, 0.1102], ["F", "2a", 0.3409, 0.5426, 0.8027]], "relaxed_in": "r²SCAN+rVV10", "before_relaxation": {"source": "a measured one from the Crystallography Open Database", "space_group": "P2_1", "cell": {"a": 4.365, "b": 11.502, "c": 12.312, "beta": 94.06}, "sites": [["C", "2a", 0.0169, 0, 0.3424], ["C", "2a", 0.0206, 0.2351, 0.3962], ["C", "2a", 0.1618, 0.5794, 0.7163], ["C", "2a", 0.1659, 0.697, 0.6916], ["C", "2a", 0.1864, 0.1081, 0.9939], ["C", "2a", 0.2014, 0.0391, 0.4306], ["C", "2a", 0.206, 0.157, 0.4579], ["C", "2a", 0.2488, 0.0579, 0.8962], ["C", "2a", 0.255, 0.2242, 0.0089], ["C", "2a", 0.3788, 0.1233, 0.8156], ["C", "2a", 0.3803, 0.2917, 0.9321], ["C", "2a", 0.3964, 0.6215, 0.377], ["C", "2a", 0.4066, 0.2049, 0.5491], ["C", "2a", 0.418, 0.0647, 0.7096], ["C", "2a", 0.4428, 0.2406, 0.8341], ["H", "2a", 0, 0.42, 0.678], ["H", "2a", 0.024, 0.316, 0.417], ["H", "2a", 0.098, 0.063, 0.049], ["H", "2a", 0.207, 0.981, 0.88], ["H", "2a", 0.29, 0.553, 0.4141], ["H", "2a", 0.297, 0.747, 0.731], ["H", "2a", 0.314, 0.987, 0.471], ["H", "2a", 0.427, 0.377, 0.945], ["H", "2a", 0.479, 0.785, 0.221], ["O", "2a", 0.2996, 0.9721, 0.6872], ["O", "2a", 0.4256, 0.308, 0.5681], ["F", "2a", 0.1546, 0.6867, 0.3298], ["F", "2a", 0.1944, 0.2744, 0.1048], ["F", "2a", 0.3433, 0.5419, 0.803]]}}, "values": {"formation_energy_eV_per_atom": -0.316, "energy_above_hull_meV_per_atom": 294, "cohesive_energy_eV_per_atom": 5.32, "band_gap_eV": 3.23, "gap_is_direct": false, "least_direct_gap_eV": 3.26, "density_g_per_cm3": 1.57, "volume_Å3_per_atom": 10.13, "magnetic_order": "none", "covalent_groups_of_non_metals_per_formula_unit": {"C15H9F3O2": 1}, "dimensions_of_bonding": 0, "is_polar": true, "nearest_neighbours_Å": {"C–H": 1.08, "C–O": 1.22, "C–F": 1.34, "C–C": 1.38}, "neighbours": {"C1, C2, C4, C5, C6, C8, C11 and C15": "1 H at 1.08 Å and 2 C at 1.38 to 1.40 Å (C–C–C 118 to 121°)", "C3 and C9": "1 F at 1.34 to 1.35 Å and 2 C at 1.38 to 1.39 Å", "C7 and C10": "3 C at 1.40 to 1.48 Å", "C12": "1 H at 1.09 Å, 1 F at 1.39 Å and 2 C at 1.53 and 1.54 Å", "C13 and C14": "1 O at 1.22 Å and 2 C at 1.47 to 1.54 Å", "H1, H2, H3, H4, H5, H6, H7, H8 and H9": "1 C at 1.08 to 1.09 Å", "O1 and O2": "1 C at 1.22 Å", "F1, F2 and F3": "1 C at 1.34 to 1.39 Å"}, "lowest_mixture_of_other_formulas": [{"formula": "C", "share_of_atoms": 0.5}, {"formula": "(H3O)(HF)F", "space_group": "P2_1/c", "share_of_atoms": 0.241, "formation_energy_eV_per_atom": -1.46, "structure_is_from": "the Materials Project"}, {"formula": "(H3O)F", "space_group": "Pnma", "share_of_atoms": 0.172, "formation_energy_eV_per_atom": -1.363, "structure_is_from": "the Materials Project"}, {"formula": "CH4", "space_group": "I-43m", "share_of_atoms": 0.086, "formation_energy_eV_per_atom": -0.258, "structure_is_from": "the Materials Project"}], "energy_above_that_mixture_meV_per_atom": 294}, "measured": ["Measured at 120 K: a = 4.365 Å, b = 11.502 Å, c = 12.312 Å and β = 94.06° (Rozatian et al., Chemical science, 2018; COD 1549943). The relaxed volume is 4.7% smaller. In the measured cell, the relaxed fractional coordinates put every atom but H within 0.11 Å of its measured place, and every H within 0.24 Å. A measured place of H is often rough, above all where it was found with X-rays, which hardly see H and put it too near the atom that it is bonded to."], "notes_on_the_results": {"notes": ["DFT reaches this structure both by itself and after a learned potential has taken the relaxation's first steps. No distortion of lower symmetry was looked for, except any that an order of spins or orbitals brings, so the crystal may be unstable against one.", "The strongest bonds, judged by their lengths, form separate C₁₅H₉O₂F₃ groups, and the shortest contact between those is H–O at 2.22 Å. Between atoms other than H it is C–F at 2.75 Å.", "No moments survive from a start with parallel spins.", "The band gap is indirect, from the zone-boundary point k = (0.5, 0, −0.5) to Γ. The least direct gap lies at the zone-boundary point k = (0.5, 0, −0.5). Here k is in the reciprocal axes of the conventional cell."]}, "run_times": {"relaxation_and_ground_state": ["The learned potential PET-MAD, first guess at the structure, which DFT may not use (58 atoms): 59 s on 4 vCPUs (AMD EPYC).", "r²SCAN+rVV10 single point, 2 runs (58 atoms, 20 k-points, spin-polarised): 16 to 17 s each on 16 vCPUs (AMD EPYC).", "r²SCAN+rVV10 relaxation, 4 runs (58 atoms): from 12 s (20 k-points, 2 steps) to 85 s (84 k-points, 2 steps) on 16 vCPUs, summing to 3.3 min.", "r²SCAN+rVV10 single point with band energies, 2 runs (58 atoms, 20 k-points): 38 s (bands at 69 k-points) and 42 s (bands at 21 k-points) on 16 vCPUs (Intel Xeon).", "Together these used 87 vCPU-minutes."]}}